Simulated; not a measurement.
{"material": "amorphous SiO₂/largely crystalline HfO₂ with an oxide layer of 75% Eu and 25% La", "family": "dipole layers between amorphous silica and largely crystalline hafnia", "design": {"dopant": "Eu", "codopant": "La", "share": 25}, "added_cations_1e14_per_cm2": {"Eu": 5.44, "La": 1.81}, "method": "Learned potentials made this structure. NEP89 quenched the two films, and PET-MAD relaxed them, and then, with every mass set to 25 u, melted the middle of the stack at 5000 K, held it at 3200 K for 4.5 ps, cooled it to 1400 K in 9 ps and then to 100 K, and relaxed it. r²SCAN in VASP at 420 eV (PAW, Γ point, dipole correction) then relaxed it for up to 12 steps, towards 0.12 eV/Å. Atoms tagged 0 stayed where the potentials put them, and those tagged 2 moved as one body. A threshold shift is the vacuum step of a blank, which is the same stack with a layer of HfO₂, less this stack's. The learned potential is poor for open 4f shells, so it melted Y in place of Eu, and only the DFT relaxation tells the two apart. There Eu is trivalent, with its 4f electrons held in the core, so their levels are left out of the gap. Our DFT code has no PAW file of Eu, Gd or Yb with 4f in the core, so VASP calculated these cells. The undoped ones are our DFT code's.", "check_against_measurements": "This method missed its check: for six elements, differences between mean shifts were 0.32 V off, where 0.25 was allowed and predicting no change gives 0.44. That supports a large change's direction, and not its size. The other quantities are unchecked. No measured shift was compared for Eu.", "limits": "There is no silicon channel, gate metal or fixed charge, and the layer was put at the interface by hand. The potentials have no explicit long-range electrostatics. PET-MAD's energies favour large dipoles more than r²SCAN's do, so it probably exaggerates differences between layers. The slab's free faces can set its gap. The melt's height is fixed by an assumed volume for each oxide, which the added thickness mostly repeats.", "note": "This is one small glass. Its step scatters from glass to glass by 0.6 to 1.2 V, depending on the layer, so only the mean of many is a prediction. A state's shares are of its weight inside VASP's PAW spheres, and another division would give other shares.", "zero_of_the_shifts": "The blank only adds HfO₂ to HfO₂, which should shift nothing, yet its vacuum step lies 0.26 ± 0.05 V from that of the stack with no layer, for an unknown cause. So the zero of these shifts is unsure by about that much, and those from the blank were mostly more negative than the measured ones.", "threshold_shift_of_all_cells_V": {"mean": -0.453, "standard_error": 0.068, "cells": 128, "mean_from_the_stack_with_no_layer": -0.188}, "r2SCAN": {"vacuum_step_hafnia_less_silica_eV": -0.656, "slab_gap_eV": 3.801, "highest_filled_state_shares": {"Si": 0.0, "O": 0.82, "Hf": 0.01, "Eu": 0.17, "La": 0.0}, "lowest_empty_state_shares": {"Si": 0.0, "O": 0.16, "Hf": 0.84, "Eu": 0.0, "La": 0.0}, "threshold_shift_V": -0.96, "largest_force_left_eV_per_angstrom": 0.094, "dopants": {"Eu": {"effective_coordination_number": 5.21, "oxygen_bond_angstrom": 2.299, "share_of_its_oxygens_on_Si": 0.46, "share_of_its_oxygens_on_Hf": 0.5}, "La": {"effective_coordination_number": 4.65, "oxygen_bond_angstrom": 2.385, "share_of_its_oxygens_on_Si": 0.3, "share_of_its_oxygens_on_Hf": 0.6}}, "Si_O_Si_bridges": 42, "oxygens_on_one_Si": 12, "O_O_bonds": 0}, "structure_from_the_learned_potentials": {"cell_angstrom": [10.5, 10.5, 29.0], "elements": "Si O Si O O O O O O Si O O O O Si Si O Si O Si O O O O Si O Si Si O O Si O O Si Si Si O O O Si O Si O O O Si Si Si Si O O O O O O O O O O O Si Si O O Si O O Si O O O O Hf O O O O O O O O O O O Hf Hf Hf O Hf O O O O O Hf Hf O O Hf O Hf O O O Hf O O O O Hf Hf O O Hf O O O O Hf Hf O O Hf Hf O O Hf O O Hf O O O Hf Hf O O O Hf O Hf O Hf O Eu O O O O Eu O O Eu O O Eu La O O La O Eu Eu O", "tags": "11101010110010101110000110000110000010011010110111100110111000100001110011112122211211121222111221212222121122212221211121121112211112211221222211111111111111111111", "positions_angstrom": [[7.248, 0.931, 11.027], [0.438, 0.741, 13.0], [2.534, 8.289, 12.789], [9.895, 1.526, 6.19], [7.274, 9.334, 16.392], [2.95, 8.216, 5.468], [3.696, 9.274, 12.208], [3.954, 6.67, 8.892], [10.346, 1.106, 10.376], [0.527, 10.236, 14.336], [7.539, 0.433, 5.421], [5.524, 9.154, 5.393], [1.623, 7.608, 11.639], [8.316, 4.594, 7.833], [7.343, 6.515, 13.724], [4.426, 3.384, 8.715], [3.534, 1.373, 12.323], [6.889, 5.363, 8.392], [1.971, 2.461, 10.455], [0.412, 2.685, 6.733], [1.203, 8.597, 7.379], [1.874, 0.763, 8.357], [1.94, 2.366, 6.316], [5.043, 6.0, 11.63], [6.3, 6.704, 10.994], [10.326, 4.081, 6.168], [7.068, 9.426, 5.863], [8.041, 10.284, 8.462], [0.317, 2.795, 8.362], [6.276, 6.71, 7.69], [3.287, 2.705, 11.399], [9.375, 7.399, 7.413], [2.1, 6.208, 6.962], [9.219, 7.242, 5.796], [4.06, 9.236, 6.122], [2.875, 1.327, 7.167], [8.421, 0.599, 12.189], [3.12, 4.274, 8.387], [8.546, 5.795, 5.47], [9.871, 1.377, 11.965], [3.082, 7.125, 13.79], [1.636, 7.568, 6.189], [7.245, 5.661, 9.966], [5.764, 4.244, 8.362], [9.822, 2.97, 12.213], [4.586, 0.123, 12.581], [8.265, 1.59, 6.298], [5.14, 7.68, 8.503], [0.634, 6.846, 10.591], [4.46, 2.998, 10.297], [7.598, 10.243, 9.96], [0.289, 7.352, 5.263], [3.415, 0.221, 6.123], [10.051, 5.816, 11.135], [5.901, 7.924, 9.932], [9.588, 9.929, 8.127], [7.398, 7.051, 12.153], [5.794, 0.463, 11.52], [8.748, 6.252, 14.483], [7.849, 1.303, 7.877], [10.303, 8.498, 8.176], [2.657, 5.803, 8.436], [1.514, 5.967, 9.53], [7.112, 9.356, 7.495], [8.732, 4.411, 6.289], [4.313, 8.902, 7.673], [8.168, 8.371, 5.261], [1.023, 1.703, 9.412], [2.992, 3.843, 12.49], [10.466, 8.058, 9.709], [4.19, 2.051, 7.813], [7.878, 3.098, 5.797], [5.802, 7.844, 16.381], [7.954, 1.838, 14.746], [2.474, 6.3, 17.743], [7.766, 6.0, 20.056], [0.748, 4.403, 23.738], [3.426, 3.888, 15.296], [4.25, 4.403, 23.738], [0.749, 9.652, 23.738], [9.501, 1.994, 21.729], [3.156, 8.941, 19.03], [9.791, 3.766, 18.536], [7.749, 9.651, 23.738], [7.735, 9.948, 18.299], [2.648, 2.211, 19.482], [6.149, 7.278, 19.654], [4.251, 9.652, 23.738], [2.38, 7.237, 19.588], [6.0, 9.969, 21.918], [5.998, 1.996, 21.729], [9.501, 9.968, 21.918], [0.694, 6.053, 20.043], [0.733, 8.606, 19.65], [2.564, 7.393, 15.87], [2.499, 8.501, 23.309], [4.246, 7.211, 23.676], [4.103, 8.944, 16.389], [9.5, 3.252, 23.311], [9.381, 8.77, 17.871], [4.25, 5.836, 22.208], [7.752, 4.402, 23.739], [7.752, 7.21, 23.679], [4.251, 1.962, 23.685], [9.619, 7.484, 19.539], [2.499, 4.721, 21.92], [2.704, 0.986, 17.905], [9.264, 0.854, 18.05], [9.5, 4.716, 21.916], [6.0, 3.251, 23.312], [9.5, 8.501, 23.309], [7.722, 0.771, 20.101], [0.75, 7.21, 23.682], [4.251, 0.59, 22.213], [2.494, 7.247, 21.724], [2.066, 3.652, 18.208], [0.75, 1.961, 23.684], [4.252, 0.794, 20.069], [7.994, 4.814, 18.332], [4.242, 10.18, 18.034], [2.502, 1.999, 21.73], [4.295, 6.37, 20.025], [9.352, 2.103, 19.574], [2.5, 3.253, 23.313], [1.222, 8.672, 16.541], [0.765, 1.29, 19.914], [0.687, 4.869, 17.358], [6.001, 4.719, 21.92], [6.001, 7.245, 21.726], [5.969, 2.009, 19.643], [6.413, 6.377, 17.823], [10.493, 3.774, 15.838], [7.1, 4.041, 16.797], [7.751, 0.586, 22.211], [0.749, 5.838, 22.208], [9.517, 6.182, 17.787], [4.462, 6.38, 15.832], [7.75, 1.96, 23.68], [0.751, 0.589, 22.212], [7.539, 3.288, 19.585], [7.752, 5.836, 22.209], [9.503, 7.244, 21.726], [6.0, 8.502, 23.308], [2.501, 9.973, 21.921], [4.34, 5.272, 13.579], [7.534, 2.427, 10.562], [9.618, 9.488, 14.594], [4.47, 3.268, 19.287], [7.833, 8.543, 19.83], [0.745, 10.206, 17.954], [0.956, 6.198, 15.711], [5.28, 0.034, 13.999], [9.016, 4.063, 10.486], [1.045, 0.723, 15.494], [1.629, 9.11, 13.876], [9.77, 7.666, 15.919], [1.647, 2.798, 14.49], [6.586, 5.063, 13.854], [6.014, 0.855, 18.012], [4.355, 4.544, 17.258], [5.789, 8.808, 18.416], [8.296, 3.824, 14.991], [7.446, 10.404, 14.41], [6.552, 7.701, 14.512]]}, "structure_after_r2SCAN": {"cell_angstrom": [10.5, 10.5, 29.0], "elements": "Si O Si O O O O O O Si O O O O Si Si O Si O Si O O O O Si O Si Si O O Si O O Si Si Si O O O Si O Si O O O Si Si Si Si O O O O O O O O O O O Si Si O O Si O O Si O O O O Hf O O O O O O O O O O O Hf Hf Hf O Hf O O O O O Hf Hf O O Hf O Hf O O O Hf O O O O Hf Hf O O Hf O O O O Hf Hf O O Hf Hf O O Hf O O Hf O O O Hf Hf O O O Hf O Hf O Hf O Eu O O O O Eu O O Eu O O Eu La O O La O Eu Eu O", "tags": "11101010110010101110000110000110000010011010110111100110111000100001110011112122211211121222111221212222121122212221211121121112211112211221222211111111111111111111", "positions_angstrom": [[7.315, 0.963, 11.024], [0.53, 0.914, 12.98], [2.636, 8.326, 12.683], [9.895, 1.526, 6.19], [7.439, 9.364, 16.299], [2.95, 8.216, 5.468], [3.816, 9.277, 12.078], [3.954, 6.67, 8.892], [10.371, 1.187, 10.384], [0.633, 10.313, 14.227], [7.539, 0.433, 5.421], [5.524, 9.154, 5.393], [1.752, 7.595, 11.546], [8.316, 4.594, 7.833], [7.54, 6.583, 13.569], [4.426, 3.384, 8.715], [3.558, 1.364, 12.253], [6.88, 5.369, 8.368], [2.006, 2.517, 10.424], [0.412, 2.685, 6.733], [1.203, 8.597, 7.379], [1.874, 0.763, 8.357], [1.94, 2.366, 6.316], [5.109, 6.069, 11.535], [6.365, 6.785, 10.919], [10.326, 4.081, 6.168], [7.068, 9.426, 5.863], [8.041, 10.284, 8.462], [0.317, 2.795, 8.362], [6.247, 6.695, 7.637], [3.32, 2.721, 11.38], [9.375, 7.399, 7.413], [2.1, 6.208, 6.962], [9.219, 7.242, 5.796], [4.06, 9.236, 6.122], [2.875, 1.327, 7.167], [8.516, 0.628, 12.141], [3.12, 4.274, 8.387], [8.546, 5.795, 5.47], [9.912, 1.479, 11.972], [3.198, 7.219, 13.734], [1.636, 7.568, 6.189], [7.284, 5.719, 9.912], [5.764, 4.244, 8.362], [9.778, 3.063, 12.235], [4.609, 0.137, 12.579], [8.265, 1.59, 6.298], [5.135, 7.677, 8.474], [0.669, 6.864, 10.584], [4.502, 2.996, 10.288], [7.599, 10.257, 9.96], [0.289, 7.352, 5.263], [3.415, 0.221, 6.123], [10.083, 5.876, 11.183], [5.939, 7.982, 9.853], [9.588, 9.929, 8.127], [7.468, 7.205, 12.032], [5.918, 0.49, 11.652], [8.986, 6.329, 14.224], [7.849, 1.303, 7.877], [10.303, 8.498, 8.176], [2.657, 5.803, 8.436], [1.476, 5.944, 9.493], [7.112, 9.356, 7.495], [8.732, 4.411, 6.289], [4.313, 8.902, 7.673], [8.168, 8.371, 5.261], [1.052, 1.729, 9.41], [3.074, 3.857, 12.477], [10.488, 8.073, 9.707], [4.19, 2.051, 7.813], [7.878, 3.098, 5.797], [5.985, 7.891, 16.307], [8.017, 1.848, 14.643], [2.682, 6.392, 17.658], [7.987, 6.104, 19.921], [0.963, 4.533, 23.586], [3.676, 3.907, 15.286], [4.465, 4.533, 23.586], [0.964, 9.782, 23.586], [9.716, 2.124, 21.576], [3.281, 9.074, 18.848], [10.007, 3.867, 18.453], [7.965, 9.781, 23.585], [7.94, 10.033, 18.173], [2.871, 2.294, 19.353], [6.37, 7.376, 19.533], [4.466, 9.782, 23.586], [2.578, 7.368, 19.475], [6.215, 10.099, 21.766], [6.213, 2.126, 21.577], [9.716, 10.099, 21.765], [0.912, 6.163, 19.903], [0.925, 8.69, 19.523], [2.762, 7.429, 15.81], [2.714, 8.631, 23.157], [4.461, 7.342, 23.524], [4.293, 8.977, 16.313], [9.716, 3.382, 23.159], [9.571, 8.862, 17.749], [4.465, 5.967, 22.056], [7.967, 4.532, 23.587], [7.967, 7.34, 23.526], [4.466, 2.092, 23.533], [9.816, 7.588, 19.405], [2.714, 4.851, 21.768], [2.97, 1.126, 17.746], [9.437, 0.955, 17.921], [9.716, 4.846, 21.764], [6.215, 3.382, 23.16], [9.716, 8.631, 23.157], [7.926, 0.867, 19.967], [0.965, 7.34, 23.53], [4.466, 0.72, 22.06], [2.709, 7.377, 21.572], [2.289, 3.758, 18.13], [0.966, 2.091, 23.532], [4.471, 0.867, 19.928], [8.216, 4.905, 18.194], [4.453, 10.272, 17.898], [2.717, 2.129, 21.578], [4.504, 6.498, 19.887], [9.554, 2.195, 19.43], [2.715, 3.384, 23.161], [1.403, 8.721, 16.332], [0.979, 1.411, 19.768], [0.901, 4.952, 17.293], [6.216, 4.849, 21.768], [6.216, 7.375, 21.574], [6.188, 2.074, 19.507], [6.603, 6.451, 17.719], [10.74, 3.796, 15.798], [7.392, 4.195, 16.616], [7.966, 0.717, 22.059], [0.964, 5.969, 22.056], [9.734, 6.263, 17.679], [4.667, 6.441, 15.722], [7.965, 2.09, 23.528], [0.966, 0.719, 22.06], [7.726, 3.364, 19.39], [7.967, 5.966, 22.057], [9.718, 7.374, 21.574], [6.215, 8.632, 23.156], [2.716, 10.103, 21.769], [4.514, 5.321, 13.545], [7.557, 2.455, 10.538], [9.721, 9.585, 14.47], [4.688, 3.336, 19.196], [8.035, 8.643, 19.696], [0.969, 10.312, 17.781], [1.186, 6.212, 15.626], [5.17, 0.066, 14.054], [9.09, 4.109, 10.398], [1.197, 0.725, 15.428], [1.693, 9.228, 13.64], [9.927, 7.711, 15.762], [1.902, 2.804, 14.534], [6.806, 5.119, 13.646], [6.227, 0.93, 17.873], [4.563, 4.649, 17.234], [5.961, 8.894, 18.326], [8.567, 3.846, 14.763], [7.448, 10.406, 14.266], [6.755, 7.714, 14.448]]}, "run_times": ["melt and quench of 2 cells with the learned potential PET-MAD, 64 runs (164 atoms): 1,841 to 7,386 s each on 4 vCPUs (AMD EPYC, Intel Xeon).", "r²SCAN relaxation in VASP, 128 runs (164 atoms): 1,684 to 7,032 s each on 16 vCPUs (AMD EPYC, Intel Xeon).", "HSE06 single point in VASP, 4 runs (164 atoms): 1,469 to 5,395 s each on 16 vCPUs (AMD EPYC, Intel Xeon)."]}